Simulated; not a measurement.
{"series": "Loss of X from Rh(C2H4)2X as a radical, in the gas", "what_changes": "the ligand X", "about": "These values are gathered from the members' own records, and the series may have further members that aren't given here. A pair of members is compared in the methods that have both. The methods disagree on it if two put it in opposite orders, each by more than any stated margin, and it's otherwise too close to tell if one is within that margin. Signs are counted likewise. A percentage is null where the mean size is within the margin. Agreement between methods doesn't show that they're right.", "quantities": [{"quantity": "the reaction's enthalpy at 298 K, in kJ/mol", "methods_and_checks": ["Single points, in Gaussian bases, on PBE0-D3(BJ) structures, with shared vibrational and spin–orbit terms. CCSD(T) is in a triple-zeta basis, with MP2's correction to quadruple zeta. A member may never have been made. The check that follows covers only the members that are marked as within it. On 30 measured transition metals' bond enthalpies (nearly all to F, Cl or methyl, and none of them to Zr or Hf), ωB97M-V is off by a mean of 18 kJ/mol (4.8%), and passes the marks that were set beforehand."], "members": [{"member": "RhCp(C2H4)2 (X = Cp)", "note": "ωB97M-V's reaction energy is 40 kJ/mol below CCSD(T)'s 389 (both electronic), so the main value is unsure. Its own record has more doubts.", "ωB97M-V": 328.4, "PBE0-D3(BJ)": 330.2, "r²SCAN-D4": 336.0, "ωB97M(2)": 386.3, "CCSD(T)": 368.4}, {"member": "Rh(MeCp)(C2H4)2 (X = MeCp, methylcyclopentadienyl)", "note": "ωB97M-V's reaction energy is 44 kJ/mol below CCSD(T)'s 385 (both electronic), so the main value is unsure. Its own record has more doubts.", "ωB97M-V": 322.9, "PBE0-D3(BJ)": 323.3, "r²SCAN-D4": 328.8, "ωB97M(2)": 382.9, "CCSD(T)": 366.5}, {"member": "Rh(EtCp)(C2H4)2 (X = EtCp, ethylcyclopentadienyl)", "note": "ωB97M-V's reaction energy is 44 kJ/mol below CCSD(T)'s 388 (both electronic), so the main value is unsure. Its own record has more doubts.", "ωB97M-V": 325.4, "PBE0-D3(BJ)": 325.5, "r²SCAN-D4": 330.5, "ωB97M(2)": 385.4, "CCSD(T)": 369.0}, {"member": "Rh(allyl)(C2H4)2 (X = allyl, allyl)", "note": "ωB97M-V's reaction energy is 32 kJ/mol below CCSD(T)'s 299 (both electronic), so the main value is unsure. The DFT code warned of allyl in CCSD(T) (reference not lowest), so that method's value is less sure. Its own record has more doubts.", "ωB97M-V": 250.5, "PBE0-D3(BJ)": 249.0, "r²SCAN-D4": 255.6, "ωB97M(2)": 297.9, "CCSD(T)": 282.7}, {"member": "Rh(acac)(C2H4)2 (X = acac, acetylacetonato)", "note": "ωB97M-V's reaction energy is 30 kJ/mol below CCSD(T)'s 400 (both electronic), so the main value is unsure.", "ωB97M-V": 351.1, "PBE0-D3(BJ)": 351.1, "r²SCAN-D4": 374.9, "ωB97M(2)": 390.9, "CCSD(T)": 381.3}, {"member": "Rh(hfac)(C2H4)2 (X = hfac, hexafluoroacetylacetonato)", "note": "ωB97M-V's reaction energy is 29 kJ/mol below CCSD(T)'s 435 (both electronic), so the main value is unsure.", "ωB97M-V": 386.8, "PBE0-D3(BJ)": 387.6, "r²SCAN-D4": 410.6, "ωB97M(2)": 424.6, "CCSD(T)": 415.5}, {"member": "Rh(thd)(C2H4)2 (X = thd, 2,2,6,6-tetramethyl-3,5-heptanedionato)", "ωB97M-V": 362.9, "PBE0-D3(BJ)": 361.7, "r²SCAN-D4": 384.1, "ωB97M(2)": 403.8}, {"member": "Rh(Me-amd)(C2H4)2 (X = Me-amd, N,N'-dimethylacetamidinato)", "note": "ωB97M-V's reaction energy is 39 kJ/mol below CCSD(T)'s 361 (both electronic), so the main value is unsure. The DFT code warned of Me-amd in CCSD(T) (reference not lowest), so that method's value is less sure. Its own record has more doubts.", "ωB97M-V": 304.5, "PBE0-D3(BJ)": 302.7, "r²SCAN-D4": 315.3, "ωB97M(2)": 351.4, "CCSD(T)": 343.7}, {"member": "Rh(iPr-amd)(C2H4)2 (X = iPr-amd, N,N'-diisopropylacetamidinato)", "note": "ωB97M-V's reaction energy is 39 kJ/mol below CCSD(T)'s 361 (both electronic), so the main value is unsure. Its own record has more doubts.", "ωB97M-V": 303.9, "PBE0-D3(BJ)": 300.4, "r²SCAN-D4": 309.5, "ωB97M(2)": 348.6, "CCSD(T)": 343.2}], "agreement": {"margin": 4.0, "all methods": {"on_each_member's_sign": {"agree": 9, "disagree": 0}, "on_each_pair's_order": {"agree": 32, "disagree": 0, "too_close_to_tell": 4}}, "PBE0-D3(BJ) against ωB97M-V": {"on_each_member's_sign": {"agree": 9, "disagree": 0}, "on_each_pair's_order": {"agree": 33, "disagree": 0, "too_close_to_tell": 3}, "mean_difference": -0.544, "mean_absolute_difference_as_percent_of_the_mean_size": 0.4, "mean_absolute_difference_in_changes_between_members_as_percent_of_their_mean_size": 4.2}, "r²SCAN-D4 against ωB97M-V": {"on_each_member's_sign": {"agree": 9, "disagree": 0}, "on_each_pair's_order": {"agree": 33, "disagree": 0, "too_close_to_tell": 3}, "mean_difference": 12.1, "mean_absolute_difference_as_percent_of_the_mean_size": 3.7, "mean_absolute_difference_in_changes_between_members_as_percent_of_their_mean_size": 20.3}, "ωB97M(2) against ωB97M-V": {"on_each_member's_sign": {"agree": 9, "disagree": 0}, "on_each_pair's_order": {"agree": 32, "disagree": 0, "too_close_to_tell": 4}, "mean_difference": 48.4, "mean_absolute_difference_as_percent_of_the_mean_size": 14.8, "mean_absolute_difference_in_changes_between_members_as_percent_of_their_mean_size": 22.7}, "CCSD(T) against ωB97M-V": {"on_each_member's_sign": {"agree": 8, "disagree": 0}, "on_each_pair's_order": {"agree": 24, "disagree": 0, "too_close_to_tell": 4}, "mean_difference": 37.1, "mean_absolute_difference_as_percent_of_the_mean_size": 11.5, "mean_absolute_difference_in_changes_between_members_as_percent_of_their_mean_size": 15.4}}}]}